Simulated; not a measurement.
{"formula": "Rb3BiSc2Se6", "space_group": "C2/m", "property": "Bader charges", "method": {"name": "r²SCAN+rVV10, with Bader's analysis of the density", "program": "our DFT code", "known_error": "In our tests on over 100 crystals, our DFT code's and VASP's mean charges of an element differed by 0.01 e in the median, and by about 0.3 e at most, in perchlorates, where our DFT code's match a calculation with all the electrons."}, "notes": ["A Bader charge is not an oxidation state: in a salt it's usually smaller, and in an alloy it also counts how the atoms share the space.", "Our own script averages the atoms' charges, and gives any maximum of the density on a bond between two like atoms of a non-metal or metalloid to those atoms.", "The values leave out spin–orbit coupling.", "The remaining notes are on the crystal's structure and ground state.", "Without spin–orbit coupling, the gap in r²SCAN+rVV10 of a compound of Pb, Bi or Po can be far wider than the real one, as it is in PbTe and Bi₂Te₃.", "With spin–orbit coupling a gap in r²SCAN+rVV10 is usually too narrow, so it needn't be nearer the real one than the gap without."], "structure": {"cell": {"a": 7.117, "b": 12.319, "c": 8.191, "beta": 106.84}, "sites": [["Rb", "2a", 0, 0, 0], ["Rb", "4g", 0, 0.3394, 0], ["Bi", "2d", 0, 0.5, 0.5], ["Sc", "4h", 0, 0.1673, 0.5], ["Se", "4i", 0.211, 0, 0.6906], ["Se", "8j", 0.2407, 0.3238, 0.6931]], "relaxed_in": "r²SCAN+rVV10", "starting_structure": "a calculated one from the Alexandria database"}, "values": {"mean_charges_e": {"Rb": 0.78, "Bi": 1.2, "Sc": 1.83, "Se": -1.2}, "mean_basin_volumes_Å3": {"Rb": 27.7, "Bi": 23.4, "Sc": 11.2, "Se": 35.8}}, "ground_state": {"method": "r²SCAN+rVV10", "program": "our DFT code", "energy_above_hull_meV_per_atom": 5, "magnetic_order": "none"}, "run_times": {"this_property": ["Our DFT code, r²SCAN+rVV10 single point with Bader charges (12 atoms, 108 k-points): 9 s on 16 vCPUs (AMD EPYC)."]}}